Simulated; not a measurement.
{"formula": "RbCeHgSe3", "space_group": "Cmcm", "property": "relaxed structure and formation energy", "method": {"name": "r²SCAN+rVV10", "program": "dft", "known_error": "On compounds with a large volume per atom in our tests, it missed measured formation enthalpies by 0.06 eV per atom and volumes by 1.7% on average. Its competing phases and elements may have used any of our builds. Put on one zero, their energies agreed within 0.13 meV per atom in nine of ten, but about one magnetic run in fifty ended in another state."}, "notes": ["A learned potential took the relaxation's first steps, and DFT finished it. No distortion of lower symmetry was looked for, except any that an order of spins or orbitals brings, so the crystal may be unstable against one.", "The values with spin–orbit coupling rest on a further run, with no atom moved and the spins started along c. All the others leave it out.", "The hull is built from a list of measured and predicted phases of these elements, in the same method. Most of those were relaxed by a learned potential and then loosely by DFT, which in a few left the potential's cell as it was.", "A label such as Se1 counts that element's sites, in the structure's order.", "Our list of phases has no other structure of this formula, so none was compared.", "r²SCAN leaves the 4f electron of trivalent Ce at the Fermi level, which can make an insulator a metal. A partly filled 4f shell has several states in r²SCAN, and a calculation can end in one that is up to 0.1 eV per atom above the lowest.", "Beside the open 4f shell of trivalent Ce, Eu or Yb, the gap in r²SCAN+rVV10 usually opens at the 4f levels, and was 4 to 8 times too narrow in our tests on five oxides.", "r²SCAN+rVV10 can choose the wrong magnetic order, or give one to a crystal that really has none.", "The moment on Ce is the spin alone, without the orbital moment, which opposes the spin and is usually larger."], "caution": "Some of these results are doubtful; see the notes after them.", "structure": {"cell": {"a": 4.37, "b": 14.964, "c": 11.31}, "sites": [["Rb", "4c", 0, 0.2542, 0.25], ["Ce", "4a", 0, 0, 0], ["Hg", "4c", 0, 0.5437, 0.25], ["Se", "4c", 0, 0.9314, 0.25], ["Se", "8f", 0, 0.3681, 0.5513]], "relaxed_in": "r²SCAN+rVV10", "before_relaxation": {"source": "a calculated one, made by putting other elements into a structure from the Materials Project or the Crystallography Open Database and relaxing it with the learned potential PET-OMat", "space_group": "Cmcm", "cell": {"a": 4.451, "b": 15.593, "c": 11.419}, "sites": [["Rb", "4c", 0, 0.2535, 0.25], ["Ce", "4a", 0, 0, 0], ["Hg", "4c", 0, 0.5397, 0.25], ["Se", "4c", 0, 0.9324, 0.25], ["Se", "8f", 0, 0.3751, 0.5497]]}}, "values": {"formation_energy_eV_per_atom": -1.44, "energy_above_hull_meV_per_atom": 0, "cohesive_energy_eV_per_atom": 3.78, "band_gap_eV": 0.46, "gap_is_direct": false, "least_direct_gap_eV": 0.51, "density_g_per_cm3": 5.95, "volume_Å3_per_atom": 30.82, "magnetic_order": "antiferromagnetic", "kind_of_order_is_decided_in_this_method": false, "net_moment_μB_per_formula_unit": 0.0, "formation_energy_with_spin_orbit_eV_per_atom": -1.446, "band_gap_with_spin_orbit_eV": 0.42, "dimensions_of_bonding": 3, "is_polar": false, "nearest_neighbours_Å": {"Hg–Se": 2.61, "Ce–Se": 3.0, "Rb–Se": 3.44}, "neighbours": {"Rb": "8 Se (2 at 3.44, 4 at 3.63 and 2 at 3.81 Å)", "Ce": "6 Se (4 at 3.00 and 2 at 3.01 Å) [CeSe₆ octahedron, angles 87 to 93°]", "Hg": "4 Se (2 at 2.61 and 2 at 2.76 Å) [HgSe₄ tetrahedron, angles 105 to 119°]", "Se1": "2 Hg at 2.76 Å, 2 Ce at 3.01 Å and 2 Rb at 3.44 Å", "Se2": "1 Hg at 2.61 Å, 2 Ce at 3.00 Å and 3 Rb (2 at 3.63 and 1 at 3.81 Å)"}, "shortest_distances_of_other_pairs_Å": {"Ce–Hg": 3.63, "Rb–Hg": 3.83}, "lowest_mixture_of_other_formulas": [{"formula": "RbCeSe2", "space_group": "R-3m", "share_of_atoms": 0.667, "formation_energy_eV_per_atom": -2.017, "structure_is_from": "the Materials Project"}, {"formula": "HgSe", "space_group": "P3_221", "share_of_atoms": 0.333, "formation_energy_eV_per_atom": -0.254, "structure_is_from": "the Materials Project"}], "energy_above_that_mixture_meV_per_atom": -11}, "notes_on_the_results": {"notes": ["The lowest orders that were compared lie within 1 meV per magnetic atom of each other, so in this method the crystal would order only below about 10 K, if at all, unless other pairs of spins couple more strongly.", "Through its 6 Se, Ce shares edges with 2 Ce and 4 Hg, and corners with 2 Ce (Ce–Se–Ce 140°). Through its 4 Se, Hg shares edges with 4 Ce, and corners with 2 Hg (Hg–Se–Hg 105°). That count leaves out Rb.", "The formation energy is relative to bcc Rb, fcc Ce, solid Hg and trigonal Se.", "The HgSe in the mixture lies 24 meV per atom below its usual form, which is in space group F-43m (COD 9000047).", "The magnetic order is undecided, since the lowest states are too close to rank with confidence.", "The band gap is indirect, from the zone-boundary point k = (0.5, 0.5, 0.5) to Γ. The least direct gap lies at Γ. Here k is in the reciprocal axes of the conventional cell."]}, "run_times": {"relaxation_and_ground_state": ["r²SCAN+rVV10 single point, 3 runs (12 atoms, spin-polarised): from 54 s (24 k-points) to 71 s (48 k-points, light settings) on 4 vCPUs, summing to 3.2 min.", "r²SCAN+rVV10 single point, 8 runs (spin-polarised): from 19 s (24 atoms, 24 k-points, light settings) to 92 s (12 atoms, 160 k-points) on 16 vCPUs, summing to 7.1 min.", "r²SCAN+rVV10 relaxation (12 atoms, 81 k-points, spin-polarised, 8 steps): 3.0 min on 16 vCPUs (Intel Xeon).", "r²SCAN+rVV10 single point (12 atoms, 48 k-points, light settings): 14 s on 4 vCPUs (Intel Xeon).", "r²SCAN+rVV10 single point, 3 runs (24 atoms, 24 k-points, spin-polarised, light settings): 13 to 32 s each on 16 vCPUs, summing to 66 s.", "r²SCAN+rVV10 single point with band energies, 3 runs (12 atoms, spin-polarised): from 95 s (120 k-points, bands at 20 k-points) to 2.0 min (120 k-points, bands at 105 k-points) on 16 vCPUs (Intel Xeon), summing to 5.2 min.", "r²SCAN+rVV10+SOC single point with band energies (12 atoms, 48 k-points, bands at 11 k-points): 5.6 min on 16 vCPUs (Intel Xeon).", "Together these used 6.1 vCPU-hours."]}}